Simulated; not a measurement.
{"formula": "TaNb6Al", "space_group": "Pm-3", "property": "relaxed structure and formation energy", "method": {"name": "r²SCAN", "program": "dft", "known_error": "On alloys and other crystals with few anions or none in our tests, it missed measured formation enthalpies by 0.05 eV per atom and volumes by 1.5% on average. Its competing phases and elements may have used one too. Put on one zero, their energies agreed within 0.13 meV per atom in nine of ten, but about one magnetic run in fifty ended in another state."}, "notes": ["A learned potential took the relaxation's first steps, and DFT finished it. No distortion of lower symmetry was looked for, except any that an order of spins or orbitals brings, so the crystal may be unstable against one.", "The values with spin–orbit coupling rest on a further run, with no atom moved. All the others leave it out.", "The hull is built from a list of measured and predicted phases of these elements, in the same method. Most of those were relaxed by a learned potential and then loosely by DFT, which in a few left the potential's cell as it was.", "In our tests the cohesive energies of 22 transition metals missed by 0.4 eV per atom on average, and a compound carries its elements' errors in proportion.", "The states at the Fermi level are averaged over about 0.1 eV.", "The formation energy is relative to bcc Ta, bcc Nb and fcc Al.", "Our list of phases has no other structure of this formula, so none was compared."], "structure": {"cell": {"a": 5.231}, "sites": [["Ta", "1a", 0, 0, 0], ["Nb", "6f", 0.2477, 0, 0.5], ["Al", "1b", 0.5, 0.5, 0.5]], "relaxed_in": "r²SCAN", "before_relaxation": {"source": "a calculated one from the Alexandria database", "space_group": "Pm-3", "cell": {"a": 5.255}, "sites": [["Ta", "1a", 0, 0, 0], ["Nb", "6f", 0.2484, 0, 0.5], ["Al", "1b", 0.5, 0.5, 0.5]]}}, "values": {"formation_energy_eV_per_atom": -0.133, "energy_above_hull_meV_per_atom": 0, "cohesive_energy_eV_per_atom": 6.4, "band_gap_eV": 0.0, "states_at_fermi_level_per_eV_per_atom": 0.86, "unenhanced_sommerfeld_coefficient_mJ_per_K2_per_mol_of_atoms": 2.03, "density_g_per_cm3": 8.88, "volume_Å3_per_atom": 17.9, "magnetic_order": "none", "formation_energy_with_spin_orbit_eV_per_atom": -0.136, "band_gap_with_spin_orbit_eV": 0.0, "states_at_fermi_level_with_spin_orbit_per_eV_per_atom": 0.88, "dimensions_of_bonding": 3, "is_polar": false, "nearest_neighbours_Å": {"Nb–Nb": 2.59, "Ta–Nb": 2.92, "Nb–Al": 2.93}, "neighbours": {"Ta": "12 Nb at 2.92 Å [icosahedron]", "Nb": "10 Nb (1 at 2.59, 1 at 2.64 and 8 at 3.20 Å), 2 Ta at 2.92 Å and 2 Al at 2.93 Å", "Al": "12 Nb at 2.93 Å [icosahedron]"}, "lowest_mixture_of_other_formulas": [{"formula": "Ta3Nb13", "space_group": "Amm2", "share_of_atoms": 0.614, "formation_energy_eV_per_atom": -0.003, "structure_is_from": "Alexandria"}, {"formula": "Nb2Al", "space_group": "P4_2/mnm", "share_of_atoms": 0.368, "formation_energy_eV_per_atom": -0.349, "structure_is_from": "the Materials Project"}, {"formula": "Ta9Nb5Al2", "space_group": "P1", "share_of_atoms": 0.018, "formation_energy_eV_per_atom": -0.139, "structure_is_from": "our own calculations"}], "energy_above_that_mixture_meV_per_atom": -1}, "notes_on_the_results": {"notes": ["The relaxed crystal is itself among the listed phases, one from Alexandria.", "No lower state came from starting with parallel spins."]}, "run_times": {"relaxation_and_ground_state": ["The learned potential PET-MAD, first guess at the structure, which DFT may not use (8 atoms): 13 s on 4 vCPUs (AMD EPYC).", "r²SCAN single point, 5 runs (8 atoms): from 7 s (250 k-points, light settings) to 11 s (250 k-points, spin-polarised, light settings) on 4 vCPUs (AMD EPYC), summing to 50 s.", "r²SCAN relaxation (8 atoms, 250 k-points, 5 steps): 14 s on 4 vCPUs (AMD EPYC).", "r²SCAN single point with band energies (8 atoms, 432 k-points, bands at 100 k-points): 12 s on 4 vCPUs (AMD EPYC).", "r²SCAN single point with density of states (8 atoms, 128 k-points, 1,024-point k-mesh for the density of states): 9 s on 4 vCPUs (AMD EPYC).", "r²SCAN+SOC single point with density of states (8 atoms, 128 k-points, 1,024-point k-mesh for the density of states): 12 s on 16 vCPUs (AMD EPYC).", "Together these used 9.7 vCPU-minutes."]}}